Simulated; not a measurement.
{"series": "Wet etching of SiH(GeH₃)F–GeH₃, with 3 further water molecules", "what_changes": "the etchant", "about": "These values are gathered from the members' own records, and the series may have further members that aren't given here. A pair of members is compared in the methods that have both. The methods disagree on it if two put it in opposite orders, each by more than any stated margin, and it's otherwise too close to tell if one is within that margin. Signs are counted likewise. A percentage is null where the mean size is within the margin. Agreement between methods doesn't show that they're right.", "quantities": [{"quantity": "the free-energy barrier at 25 °C, in kJ/mol, as the largest rise from the separate reactants, their complex or an intermediate", "methods_and_checks": ["Each cluster is a free molecule, whose name gives the bond that breaks after a dash, or as atoms 1 and 2 of its SMILES, and one step's rate isn't a film's etch rate. The functionals' values are def2-TZVPD single points by PySCF 2.15.1, in SMD water unless another continuum is named, on B3LYP-D4's structures, which a learned potential proposed, and with B3LYP-D4's vibrations. Any CCSD(T) is Psi4 1.11's DLPNO, with MP2's correction to the basis limit and ωB97M-V's solvation. The separate reactants are the cluster alone, and the etchant with its waters, each at 1 mol/L but for water, which is pure. Every method's barrier is along the path whose top is the lowest found by ωB97M-V, though it may start from a minimum beside that path, and every method's highest free energy is on that same path, which needn't be the lowest by the other methods. These calculations missed their check against measurements. ωB97M-V's barriers are 13 kJ/mol (17%) off on average for molecules in water, and order 49 of 53 clearly different pairs rightly, but its differences are about as far off as the measured ones are large. Against films' etch rates it's 27 kJ/mol (30%) off for Si, Ge and their compounds, and 44 (54%) too low for metals' oxides. It orders only 24 of 35 clear pairs of films rightly, and wrongly makes nitride faster than silica in dilute HF, and Ge slower than Si in H₂O₂.", {"for": ["OH⁻"], "about": "Water's own path also runs in such a bath, so a barrier above water's doesn't mean that this etchant slows the step."}, {"for": ["peracetic acid, as an oxidant"], "about": "In our oxidations by peroxides, ωB97M-V is on average 14 kJ/mol (about 12% of the barrier) above CCSD(T) at 100 highest saddles whose O–O is over 1.7 Å, by up to 49, but on average level with it at 292 shorter ones. So a barrier with a long O–O is probably too high, and its choice between two mechanisms with unlike O–O lengths is unreliable."}, {"for": ["peracetic acid, as an oxidant"], "about": "The products' complex is the lowest oxidised form that was found, which may lie further steps beyond the last saddle."}], "members": [{"member": "water", "note": "Associative.", "ωB97M-V": 72.0, "PBE0-D3(BJ)": 72.9, "r²SCAN-D4": 68.7, "LC-ωPBE-D3(BJ)": 88.6, "ωB97M-V in C-PCM": 87.0}, {"member": "OH⁻", "note": "Associative.", "ωB97M-V": 32.5, "PBE0-D3(BJ)": 34.5, "r²SCAN-D4": 28.6, "LC-ωPBE-D3(BJ)": 35.3, "ωB97M-V in C-PCM": 29.3}, {"member": "HF", "note": "Associative.", "ωB97M-V": 72.8, "PBE0-D3(BJ)": 75.9, "r²SCAN-D4": 68.3, "LC-ωPBE-D3(BJ)": 89.4, "ωB97M-V in C-PCM": 89.0}, {"member": "F⁻", "note": "Associative.", "ωB97M-V": 36.7, "PBE0-D3(BJ)": 51.6, "r²SCAN-D4": 43.5, "LC-ωPBE-D3(BJ)": 65.2, "ωB97M-V in C-PCM": 40.5}, {"member": "HF₂⁻", "note": "Associative. Its record lists a doubt.", "ωB97M-V": 55.8, "PBE0-D3(BJ)": 69.5, "r²SCAN-D4": 54.7, "LC-ωPBE-D3(BJ)": 87.0, "ωB97M-V in C-PCM": 53.9}, {"member": "peracetic acid, as an oxidant", "note": "Oxidation in several steps.", "ωB97M-V": 77.0, "PBE0-D3(BJ)": 63.4, "r²SCAN-D4": 30.8, "LC-ωPBE-D3(BJ)": 94.0, "ωB97M-V in C-PCM": 89.4}], "agreement": {"margin": 4.0, "all methods": {"on_each_member's_sign": {"agree": 6, "disagree": 0}, "on_each_pair's_order": {"agree": 7, "disagree": 4, "too_close_to_tell": 4}}, "PBE0-D3(BJ) against ωB97M-V": {"on_each_member's_sign": {"agree": 6, "disagree": 0}, "on_each_pair's_order": {"agree": 10, "disagree": 3, "too_close_to_tell": 2}, "mean_difference": 3.5, "mean_absolute_difference_as_percent_of_the_mean_size": 13.9, "mean_absolute_difference_in_changes_between_members_as_percent_of_their_mean_size": 52.4}, "r²SCAN-D4 against ωB97M-V": {"on_each_member's_sign": {"agree": 6, "disagree": 0}, "on_each_pair's_order": {"agree": 9, "disagree": 4, "too_close_to_tell": 2}, "mean_difference": -8.7, "mean_absolute_difference_as_percent_of_the_mean_size": 19.0, "mean_absolute_difference_in_changes_between_members_as_percent_of_their_mean_size": 79.5}, "LC-ωPBE-D3(BJ) against ωB97M-V": {"on_each_member's_sign": {"agree": 6, "disagree": 0}, "on_each_pair's_order": {"agree": 12, "disagree": 0, "too_close_to_tell": 3}, "mean_difference": 18.8, "mean_absolute_difference_as_percent_of_the_mean_size": 32.5, "mean_absolute_difference_in_changes_between_members_as_percent_of_their_mean_size": 51.3}, "ωB97M-V in C-PCM against ωB97M-V": {"on_each_member's_sign": {"agree": 6, "disagree": 0}, "on_each_pair's_order": {"agree": 12, "disagree": 0, "too_close_to_tell": 3}, "mean_difference": 7.05, "mean_absolute_difference_as_percent_of_the_mean_size": 15.1, "mean_absolute_difference_in_changes_between_members_as_percent_of_their_mean_size": 45.0}}}, {"quantity": "the path's highest free energy above the separate reactants at 25 °C, in kJ/mol", "methods_and_checks": ["Each cluster is a free molecule, whose name gives the bond that breaks after a dash, or as atoms 1 and 2 of its SMILES, and one step's rate isn't a film's etch rate. The functionals' values are def2-TZVPD single points by PySCF 2.15.1, in SMD water unless another continuum is named, on B3LYP-D4's structures, which a learned potential proposed, and with B3LYP-D4's vibrations. Any CCSD(T) is Psi4 1.11's DLPNO, with MP2's correction to the basis limit and ωB97M-V's solvation. The separate reactants are the cluster alone, and the etchant with its waters, each at 1 mol/L but for water, which is pure. Every method's barrier is along the path whose top is the lowest found by ωB97M-V, though it may start from a minimum beside that path, and every method's highest free energy is on that same path, which needn't be the lowest by the other methods. These calculations missed their check against measurements. ωB97M-V's barriers are 13 kJ/mol (17%) off on average for molecules in water, and order 49 of 53 clearly different pairs rightly, but its differences are about as far off as the measured ones are large. Against films' etch rates it's 27 kJ/mol (30%) off for Si, Ge and their compounds, and 44 (54%) too low for metals' oxides. It orders only 24 of 35 clear pairs of films rightly, and wrongly makes nitride faster than silica in dilute HF, and Ge slower than Si in H₂O₂.", {"for": ["OH⁻"], "about": "Water's own path also runs in such a bath, so a barrier above water's doesn't mean that this etchant slows the step."}, {"for": ["peracetic acid, as an oxidant"], "about": "In our oxidations by peroxides, ωB97M-V is on average 14 kJ/mol (about 12% of the barrier) above CCSD(T) at 100 highest saddles whose O–O is over 1.7 Å, by up to 49, but on average level with it at 292 shorter ones. So a barrier with a long O–O is probably too high, and its choice between two mechanisms with unlike O–O lengths is unreliable."}, {"for": ["peracetic acid, as an oxidant"], "about": "The products' complex is the lowest oxidised form that was found, which may lie further steps beyond the last saddle."}], "members": [{"member": "water", "ωB97M-V": 72.0, "PBE0-D3(BJ)": 72.9, "r²SCAN-D4": 68.7, "LC-ωPBE-D3(BJ)": 88.6, "ωB97M-V in C-PCM": 87.0}, {"member": "OH⁻", "ωB97M-V": 32.5, "PBE0-D3(BJ)": 34.5, "r²SCAN-D4": 28.6, "LC-ωPBE-D3(BJ)": 35.3, "ωB97M-V in C-PCM": 29.3}, {"member": "HF", "ωB97M-V": 72.8, "PBE0-D3(BJ)": 75.9, "r²SCAN-D4": 68.3, "LC-ωPBE-D3(BJ)": 89.4, "ωB97M-V in C-PCM": 89.0}, {"member": "F⁻", "ωB97M-V": 36.7, "PBE0-D3(BJ)": 51.6, "r²SCAN-D4": 43.5, "LC-ωPBE-D3(BJ)": 65.2, "ωB97M-V in C-PCM": 40.5}, {"member": "HF₂⁻", "ωB97M-V": 55.8, "PBE0-D3(BJ)": 69.5, "r²SCAN-D4": 54.7, "LC-ωPBE-D3(BJ)": 87.0, "ωB97M-V in C-PCM": 53.9}, {"member": "peracetic acid, as an oxidant", "ωB97M-V": 77.0, "PBE0-D3(BJ)": 63.4, "r²SCAN-D4": 30.8, "LC-ωPBE-D3(BJ)": 94.0, "ωB97M-V in C-PCM": 89.4}], "agreement": {"margin": 4.0, "all methods": {"on_each_member's_sign": {"agree": 6, "disagree": 0}, "on_each_pair's_order": {"agree": 7, "disagree": 4, "too_close_to_tell": 4}}, "PBE0-D3(BJ) against ωB97M-V": {"on_each_member's_sign": {"agree": 6, "disagree": 0}, "on_each_pair's_order": {"agree": 10, "disagree": 3, "too_close_to_tell": 2}, "mean_difference": 3.5, "mean_absolute_difference_as_percent_of_the_mean_size": 13.9, "mean_absolute_difference_in_changes_between_members_as_percent_of_their_mean_size": 52.4}, "r²SCAN-D4 against ωB97M-V": {"on_each_member's_sign": {"agree": 6, "disagree": 0}, "on_each_pair's_order": {"agree": 9, "disagree": 4, "too_close_to_tell": 2}, "mean_difference": -8.7, "mean_absolute_difference_as_percent_of_the_mean_size": 19.0, "mean_absolute_difference_in_changes_between_members_as_percent_of_their_mean_size": 79.5}, "LC-ωPBE-D3(BJ) against ωB97M-V": {"on_each_member's_sign": {"agree": 6, "disagree": 0}, "on_each_pair's_order": {"agree": 12, "disagree": 0, "too_close_to_tell": 3}, "mean_difference": 18.8, "mean_absolute_difference_as_percent_of_the_mean_size": 32.5, "mean_absolute_difference_in_changes_between_members_as_percent_of_their_mean_size": 51.3}, "ωB97M-V in C-PCM against ωB97M-V": {"on_each_member's_sign": {"agree": 6, "disagree": 0}, "on_each_pair's_order": {"agree": 12, "disagree": 0, "too_close_to_tell": 3}, "mean_difference": 7.05, "mean_absolute_difference_as_percent_of_the_mean_size": 15.1, "mean_absolute_difference_in_changes_between_members_as_percent_of_their_mean_size": 45.0}}}, {"quantity": "the free energy of the whole reaction with the neutral reagent, between separate molecules with no explicit water at 25 °C, in kJ/mol", "methods_and_checks": ["Each cluster is a free molecule, whose name gives the bond that breaks after a dash, or as atoms 1 and 2 of its SMILES, and one step's rate isn't a film's etch rate. The functionals' values are def2-TZVPD single points by PySCF 2.15.1, in SMD water unless another continuum is named, on B3LYP-D4's structures, which a learned potential proposed, and with B3LYP-D4's vibrations. Any CCSD(T) is Psi4 1.11's DLPNO, with MP2's correction to the basis limit and ωB97M-V's solvation. The separate reactants are the cluster alone, and the etchant with its waters, each at 1 mol/L but for water, which is pure.", "Against eight measured equilibria, ωB97M-V's net reactions are 28 kJ/mol (109%) too favourable for the four in which HF replaces a borate's OH, and 6 (47%) off on average for the rest.", {"for": ["HF"], "about": "Against the NBS tables (Wagman et al., J. Phys. Chem. Ref. Data 11, Suppl. 2, 1982), ωB97M-V in SMD hydrates a lone HF 14 kJ/mol (43%) too weakly, and a water 4 kJ/mol (16%) too strongly, which by itself makes the side with HF too high."}], "members": [{"member": "water", "ωB97M-V": -97.0, "PBE0-D3(BJ)": -80.4, "r²SCAN-D4": -93.3, "LC-ωPBE-D3(BJ)": -88.2, "CCSD(T)": -92.5, "ωB97M-V in C-PCM": -101.8}, {"member": "HF", "ωB97M-V": -124.9, "PBE0-D3(BJ)": -106.2, "r²SCAN-D4": -122.2, "LC-ωPBE-D3(BJ)": -114.4, "CCSD(T)": -120.6, "ωB97M-V in C-PCM": -125.7}, {"member": "peracetic acid, as an oxidant", "ωB97M-V": -460.3, "PBE0-D3(BJ)": -436.1, "r²SCAN-D4": -440.4, "LC-ωPBE-D3(BJ)": -454.9, "CCSD(T)": -464.1, "ωB97M-V in C-PCM": -455.5}], "agreement": {"margin": 4.0, "all methods": {"on_each_member's_sign": {"agree": 3, "disagree": 0}, "on_each_pair's_order": {"agree": 3, "disagree": 0}}, "PBE0-D3(BJ) against ωB97M-V": {"on_each_member's_sign": {"agree": 3, "disagree": 0}, "on_each_pair's_order": {"agree": 3, "disagree": 0}, "mean_difference": 19.8, "mean_absolute_difference_as_percent_of_the_mean_size": 8.7, "mean_absolute_difference_in_changes_between_members_as_percent_of_their_mean_size": 2.1}, "r²SCAN-D4 against ωB97M-V": {"on_each_member's_sign": {"agree": 3, "disagree": 0}, "on_each_pair's_order": {"agree": 3, "disagree": 0}, "mean_difference": 8.77, "mean_absolute_difference_as_percent_of_the_mean_size": 3.9, "mean_absolute_difference_in_changes_between_members_as_percent_of_their_mean_size": 4.7}, "LC-ωPBE-D3(BJ) against ωB97M-V": {"on_each_member's_sign": {"agree": 3, "disagree": 0}, "on_each_pair's_order": {"agree": 3, "disagree": 0}, "mean_difference": 8.23, "mean_absolute_difference_as_percent_of_the_mean_size": 3.6, "mean_absolute_difference_in_changes_between_members_as_percent_of_their_mean_size": 1.4}, "CCSD(T) against ωB97M-V": {"on_each_member's_sign": {"agree": 3, "disagree": 0}, "on_each_pair's_order": {"agree": 3, "disagree": 0}, "mean_difference": 1.67, "mean_absolute_difference_as_percent_of_the_mean_size": 1.8, "mean_absolute_difference_in_changes_between_members_as_percent_of_their_mean_size": 2.3}, "ωB97M-V in C-PCM against ωB97M-V": {"on_each_member's_sign": {"agree": 3, "disagree": 0}, "on_each_pair's_order": {"agree": 3, "disagree": 0}, "mean_difference": -0.267, "mean_absolute_difference_as_percent_of_the_mean_size": 1.5, "mean_absolute_difference_in_changes_between_members_as_percent_of_their_mean_size": 2.6}}}]}